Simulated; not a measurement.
{"fragment": "Mo(HF)NF5", "formula": "MoHNF6", "face": "β-Mo₂N(001)", "about": "Part of a network of reactions for the thermal atomic layer deposition of Mo2N on itself. The slab was cut from the crystal at rev-vdW-DF2's lattice (a = 4.244, c = 7.987 Å), and is 10.3 Å thick, with its lowest 67% of atoms held and Mo and N outermost. In rev-vdW-DF2 it had the lowest surface energy of 12 endings with the film's own formula, of 8 low-index faces that aren't polar, each in its smallest cell. In rev-vdW-DF2's tests of this slab with Cl, CO and an adatom, a finer k-mesh than the energies' moved an energy of adsorption by up to 0.03 eV (1.3%), a wider cell (where the site was the same) by 0.01 eV (0.4%), and more held layers by 0.01 eV (0.6%), where the percentages are of those energies' mean size. In rev-vdW-DF2 3.5% of the bulk crystal's phonon modes are imaginary, down to 125i cm⁻¹, so it may distort, though this slab didn't. By that functional's static energies this ending would take up more N wherever the film is stable, so a lone fragment here binds to a face that would probably be partly covered. Vibrations are taken on a rigid slab, so by the reduced mass the stretch of a bond to one of its N, other than H's, can be a quarter or more too low. The film is taken to be this form of the crystal, though it may grow in another, or be amorphous.", "method": "Plane-wave PAW DFT. rev-vdW-DF2 made the structures and vibrations, from starts that learned potentials proposed, and r²SCAN+rVV10, optB88-vdW and RPBE are single points on those structures. optB88-vdW is close kin to rev-vdW-DF2, so their agreement shows little, and RPBE has no dispersion, so it binds large fragments too weakly. A star marks what is adsorbed. Each fragment is alone in its cell on a clean face, where a film that grows is crowded and rough. Energies are electronic, with no zero-point energy unless they say so. The slab is Mo72N36, with its lowest 72 atoms held, in a cell of 1.08 nm² by 27.5 Å, with a dipole correction. Its k-mesh is 2×2 shifted for structures and 3×3 shifted for energies, which are extrapolated from a Gaussian smearing of 0.2 eV. Each energy had a search for lower electronic states. rev-vdW-DF2's also tested for a magnet, and the other methods have spin only where it found one. Free molecules and solids were relaxed in rev-vdW-DF2 too, in cells and meshes of their own, and each method has one cutoff for them and the slab. Atoms count as bonded within 1.22 times the sum of their covalent radii plus 0.1 Å, and hollows of different stacking aren't told apart. Wavenumbers are with the slab held still, so by the reduced mass the stretch of a bond to one of its atoms is too low, by up to about half where that atom is much the lighter.", "search": "The learned potential PET-MAD relaxed 112 starts, which were made by docking it at random sites. It then tried 96 changes to the lowest. Another learned potential relaxed 144 more starts. DFT relaxed 3 of the proposed structures.", "known_errors": ["Against 9 binding energies of H, O and small molecules on Ru, Rh and Ir, derived from measurements, the mean absolute error was 0.33 eV (29% of the mean size) in rev-vdW-DF2, 0.49 (43%) in r²SCAN+rVV10, 0.33 (29%) in optB88-vdW and 0.29 (25%) in RPBE. In rev-vdW-DF2, all of them were too strong. RPBE's error is mostly that of NH₃ and two alkanes, which it binds too weakly or not at all. In rev-vdW-DF2, 7 differences between them of over 0.2 eV (0.61 on average) were 25% off, and 100% had the right sign. So rev-vdW-DF2 missed our pass mark (0.2 eV and 25%, with differences under 50% off and 85% right in sign). Trends between faces are barely tested. No measured case had a halogen, a precursor or a large ligand, or was on Mo or a compound.", "In all 26 whole reactions that were checked against tabulated enthalpies (of metal halides, carbonyls and RuO₄), all four methods put the way from the gaseous precursor to the film too far uphill, by a mean 1.6 to 1.9 eV a molecule (47% to 57% of the mean size). Their spread doesn't show this error, and how it's shared among the steps is unknown.", "A random 75 early fragments were searched again, about three times as hard and from another seed. In rev-vdW-DF2 that found a state over 0.1 eV lower (3% of a mean formation energy) in 6 of them, by at most 0.8 eV. The larger ones among them had had about 50 to 65 starts on PET-MAD, where later ones have 112."], "first_starts_that_became_something_else_on_PET-MAD": {"MoNF5* + HF*": 33, "MoNF4* + HF* + F*": 30, "Mo(HF)NF4* + F*": 23, "MoNF5* + F* + H*": 3, "others": 8}, "outcome": "No minimum was found in which it stays whole. In rev-vdW-DF2 the lowest of its starts relaxed to MoNF5* + HF*.", "run_times": ["a search for a fragment's poses with the learned potential PET-MAD (117 atoms): 2,036 s on 16 vCPUs (Intel Xeon).", "relaxations with a learned potential, and not DFT (117 atoms): 36 s on one shared H100.", "rev-vdW-DF2 relaxation of a slab, 4 runs (108 to 117 atoms): 56 to 1,462 s each on 16 vCPUs (AMD EPYC, Intel Xeon).", "rev-vdW-DF2 single point on a slab, with a search for lower electronic states, 2 runs (108 atoms): 31 to 1,487 s each on 16 vCPUs (AMD EPYC, Intel Xeon).", "r²SCAN+rVV10 single point on a slab, with a search for lower electronic states (108 atoms): 227 s on 16 vCPUs (AMD EPYC).", "optB88-vdW single point on a slab, with a search for lower electronic states (108 atoms): 95 s on 16 vCPUs (Intel Xeon).", "RPBE single point on a slab, with a search for lower electronic states (108 atoms): 122 s on 16 vCPUs (Intel Xeon)."]}